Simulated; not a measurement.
{"formula": "La2ZnIrO6", "space_group": "P2_1/c", "property": "surface energy and band edges", "of": {"face": "(0 0 1)", "terminations": ["La2O2, with 2 O at 1.60 Å beneath it as cut", "2 O, with ZnIr at 0.37 Å beneath it as cut"]}, "method": {"name": "r²SCAN on a slab", "program": "dft", "known_error": "Magnets with a gap are untested, and on ten faces of other crystals ionisation energies were on average 0.8 eV too low in r²SCAN and 0.4 eV off in HSE06, and up to 1.7 and 1.1 too low."}, "notes": ["Those differ slightly, which adds to the error of any difference between the runs, and can by itself fail a check.", "The slab was started in the crystal's magnetic order, and no other was tried at the face.", "The moments are sizes, for each element's outermost atoms, however deep those lie. Each is within a sphere whose radius is about 0.4 of its atom's shortest bond, so a change in that bond at the face changes the value by that alone.", "The cut breaks 18.8 La–O (2.41 to 2.78 Å), 3.1 Ir–O (2.00 Å) and 3.1 Zn–O (2.07 Å) bonds per nm², for the two new faces together.", "The slab's two sides differ, so its energy and stress are their means, and any pair of numbers is in the order of the terminations.", "The slab's atoms weren't shaken in DFT, so any distortion that orders the orbitals at the face may have been missed. In our tests with a U on six faces whose ions have a choice of orbitals, shaking lowered two surface energies, by 12 and 23%.", "The slab is bare and stoichiometric. A learned potential (PET-OMat) chose its cut and starting positions, from which r²SCAN relaxed it, with its middle held. A reconstruction may have been missed.", "The values leave out spin–orbit coupling.", "The remaining notes are on the crystal's structure and ground state.", "The magnetic orders were compared without spin–orbit coupling, which is strong on Ir, and can change which is lowest.", "r²SCAN can choose the wrong magnetic order, or give one to a crystal that really has none."], "caution": "The crystal's structure or ground state is in some doubt; see the notes after the results.", "structure": {"cell": {"a": 5.59, "b": 5.723, "c": 9.631, "beta": 125.12}, "sites": [["La", "4e", 0.2348, 0.0523, 0.7487], ["Zn", "2a", 0, 0, 0], ["Ir", "2d", 0.5, 0, 0.5], ["O", "4e", 0.1552, 0.2052, 0.4516], ["O", "4e", 0.2588, 0.7132, 0.4543], ["O", "4e", 0.3427, 0.0193, 0.2542]], "relaxed_in": "r²SCAN", "starting_structure": "a calculated one from the Materials Project", "slab": {"atoms": 60, "thickness_A": 23.6, "surface_cell": {"a": 5.59, "b": 5.72, "gamma": 90.0}}}, "values": {"mean_surface_energy_J_per_m2": 1.45, "ionisation_energy_eV": [2.68, 4.78], "electron_affinity_eV": [2.51, 4.61], "mean_tensile_surface_stress_averaged_over_directions_N_per_m": 1.6, "outer_atoms_move_out_from_slab_middle_A": [{"O": {"least": 0.12, "greatest": 0.23}, "La": -0.23}, {"O": {"least": -0.62, "greatest": -0.04}}], "moment_within_spheres_of_topmost_atoms_μB": [{"Ir": 0.01}, {"Ir": 0.69}], "their_moment_within_spheres_in_the_crystal_μB": [{"Ir": 0.46}, {"Ir": 0.46}]}, "ground_state": {"method": "r²SCAN", "program": "dft", "energy_above_hull_meV_per_atom": 12, "magnetic_order": "ferromagnetic", "kind_of_order_is_decided_in_this_method": false}, "notes_on_the_results": {"notes": ["A calculation of the band edges in HSE06 failed, since the slab's spins changed in one of its runs.", "The remaining notes are on the crystal's structure and ground state.", "The magnetic order is undecided, since the lowest states are too close to rank with confidence.", "The gap depends on the order: in r²SCAN and on the same k-points, another state, with opposed spins and no net moment, has a gap that is 0.16 eV wider.", "Without a U, the gap in r²SCAN of a compound with moments on an open d shell can be several times too narrow."]}, "run_times": {"this_property": ["The learned potential PET-OMat, first guess at the structure, which DFT may not use (20 atoms): 10 s on 4 vCPUs (Intel Xeon).", "The learned potential PET-OMat, screening and relaxations of candidate slabs, 4 runs (at most 96 atoms): from 90 s (1 face) to 6.7 min (14 faces) on 16 vCPUs, summing to 12 min.", "r²SCAN relaxation in a fixed cell, 10 runs (spin-polarised, cell with vacuum): from 1.9 min (40 atoms, 12 k-points, 7 steps) to 4.0 min (120 atoms, 6 k-points, 7 steps) on 16 vCPUs (AMD EPYC), summing to 28 min.", "r²SCAN single point, 20 runs (spin-polarised): from 21 s (20 atoms, 150 k-points) to 4.8 min (60 atoms, 24 k-points, cell with vacuum) on 16 vCPUs (AMD EPYC), summing to 40 min.", "r²SCAN single point with band energies, 6 runs (spin-polarised): from 14 s (20 atoms, 72 k-points, bands at 1 k-point) to 9.2 min (120 atoms, 12 k-points, bands at 17 k-points, cell with vacuum) on 16 vCPUs (AMD EPYC), summing to 34 min.", "r²SCAN single point with band energies (20 atoms, 36 k-points, bands at 1 k-point, spin-polarised): 20 s on 4 vCPUs (AMD EPYC).", "HSE06 single point with band energies (20 atoms, 36 k-points, bands at 4 k-points, spin-polarised): 90 s on 16 vCPUs (AMD EPYC).", "HSE06 single point, 2 runs (80 atoms, 4 k-points, spin-polarised, cell with vacuum): 2.9 to 3.7 h each on 32 vCPUs (AMD EPYC).", "HSE06 single point, 3 runs (40 atoms, 9 k-points, spin-polarised, cell with vacuum): 49 to 83 min each on 16 vCPUs (AMD EPYC), summing to 3.5 h.", "r²SCAN single point (60 atoms, 100 k-points, spin-polarised, cell with vacuum): 1.8 h on 16 vCPUs (AMD EPYC).", "Together these used 326 vCPU-hours.", "These runs were for 5 cuts of its faces together."]}}